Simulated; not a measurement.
{"formula": "Zr2Ni2Si", "space_group": "C2/c", "property": "electric field gradients and quadrupole couplings", "method": {"name": "r²SCAN", "program": "our DFT code", "known_error": "In our tests on 74 crystals, 83 quadrupole couplings of various elements lay typically 10% from the measured ones, and within 25% four times in five, though small ones can be far off."}, "notes": ["The gradients are for atoms at rest. Vzz is the tensor's principal value of largest size. A coupling is the size of eQVzz/h, for the isotope's tabulated quadrupole moment Q (Stone, IAEA, INDC(NDS)-0833, 2021).", "The gradient at Ni is less sure than the known error says. In our repeats of gradients over 0.3 × 10²¹ V/m² that passed our other checks, our DFT code's and VASP's sizes differed by over a quarter at 17 of 48 sites of Ni and 12 of 44 of Ir, against 4% of all others."], "caution": "Some of these results are doubtful; see the notes after them.", "values": {"sites": {"Zr": {"Vzz_1e21_V_per_m2": 2.18, "asymmetry": 0.94, "isotope": "91Zr", "quadrupole_coupling_size_MHz": 9.28, "highest_NQR_line_MHz": 2.48}, "Ni": {"Vzz_1e21_V_per_m2": -2.41, "asymmetry": 0.3, "Vzz_axis": "at 26° to its shortest bond (to Si)", "isotope": "61Ni", "quadrupole_coupling_size_MHz": 9.43, "highest_NQR_line_MHz": 4.79}, "Si": {"Vzz_1e21_V_per_m2": -1.36, "asymmetry": 0.12}}}, "structure": {"cell": {"a": 8.777, "b": 5.121, "c": 7.03, "beta": 103.04}, "sites": [["Zr", "8f", 0.1487, 0.1272, 0.1465], ["Ni", "8f", 0.1313, 0.3754, 0.5004], ["Si", "4e", 0, 0.6611, 0.25]], "relaxed_in": "r²SCAN", "starting_structure": "a calculated one from the Alexandria database"}, "ground_state": {"method": "r²SCAN", "program": "our DFT code", "energy_above_hull_meV_per_atom": 67, "magnetic_order": "none"}, "notes_on_the_results": {"notes": ["By Löwdin's projections, Ni's d orbitals hold 8.82 electrons, and dxy + dx²−y² − (dxz + dyz)/2 − dz² is −0.05, with z along the axis of Vzz. These counts move charge from anions to cations, so they compare only between sites with like neighbours, and to about 0.03 electron. A positive imbalance makes Vzz more positive, but uneven p orbitals, which aren't counted, often outweigh it.", "At Zr and Si, a coarser mesh of k-points may change the gradient by up to a quarter, or by 0.04 × 10²¹ V/m² where it is small.", "Where the asymmetry is near 1, Vzz's sign and axis say little."]}, "run_times": {"this_property": ["Our DFT code, r²SCAN single point with electric field gradients, 2 runs (10 atoms): 17 s (1,280 k-points) and 37 s (2,560 k-points) on 16 vCPUs (AMD EPYC).", "Our DFT code, r²SCAN single point (10 atoms, 588 k-points): 17 s on 16 vCPUs (AMD EPYC).", "Together these used 19 vCPU-minutes."]}}